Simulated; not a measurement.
{"fragment": "SiH(CH3)3", "formula": "SiC3H10", "covered_by": "CH3*, 8 in the cell, or 7.1 a nm²", "face": "Mo(110)", "about": "Part of a network of reactions for the thermal atomic layer deposition of Mo on itself. The slab was cut from the crystal at rev-vdW-DF2's lattice (a = 3.149 Å), and is 6.7 Å thick, with its lowest 50% of atoms held. In rev-vdW-DF2's tests of this slab with Cl, CO and an adatom, a finer k-mesh than the energies' moved an energy of adsorption by up to 0.03 eV (1.5%), a wider cell (where the site was the same) by 0.02 eV (0.8%), and more held layers by 0.02 eV (0.9%), where the percentages are of those energies' mean size. ", "method": "Plane-wave PAW DFT in our DFT code. rev-vdW-DF2 made the structures and vibrations, from starts that learned potentials proposed, and r²SCAN+rVV10, optB88-vdW and RPBE are single points on those structures. optB88-vdW is close kin to rev-vdW-DF2, so their agreement shows little. RPBE has no dispersion, so it binds large fragments too weakly, to the slab and to each other. A star marks what is adsorbed. Energies are electronic, with no zero-point energy unless they say so. PET-MAD ran with D3 dispersion. The slab is Mo64, with its lowest 32 atoms held, in a cell of 1.12 nm² by 27.5 Å, with a dipole correction. Its k-mesh is 2×2 shifted for structures and 3×3 for energies, which are extrapolated from a Gaussian smearing of 0.2 eV. Each energy had a search for lower electronic states. rev-vdW-DF2's also tested for a magnet, and the other methods have spin only where it found one. In a bond or a structure the slab's atoms are marked (s) and the layer's (l), and z is from the slab's highest atom under the layer alone. Atoms count as bonded within 1.22 times the sum of their covalent radii plus 0.1 Å, and hollows of different stacking aren't told apart. Wavenumbers are with the slab held still, so by the reduced mass the stretch of a bond to one of its atoms is too low, by up to about half where that atom is much the lighter. The layer is held still too, so the stretch of a heavy atom's bond to one of its light atoms can be several times too low. The layer's copies are spectators, and whatever the equation names is added to them. Every structure has that same count, which stay whole on the slab but are arranged anew, and its energy is taken against the layer alone, as its own search arranged it, which needn't be the lowest way. What is added can squeeze the spectators into the rest of a small cell, which can cost more than on a wide face at this coverage. Only a metal atom that is added, bare or in a complex, may bond to spectators, and not if one of its ligands is their like. Any other bond to one counts as another species, and so as another step. Whether such a layer would form, or last at a process's temperature, isn't tested here.", "the_layer_alone_in_rev-vdW-DF2": {"copies_by_their_bonds": {"C to 2 Mo; H to 1 Mo": 3, "C to 3 Mo": 3, "C to 2 Mo": 2}}, "known_errors": ["Against 9 binding energies of H, O and small molecules on Ru, Rh and Ir, derived from measurements, the mean absolute error was 0.33 eV (29% of the mean size) in rev-vdW-DF2, 0.49 (43%) in r²SCAN+rVV10, 0.33 (29%) in optB88-vdW and 0.29 (25%) in RPBE. In rev-vdW-DF2, all of them were too strong. RPBE's error is mostly that of NH₃ and two alkanes, which it binds too weakly or not at all. In rev-vdW-DF2, 7 differences between them of over 0.2 eV (0.61 on average) were 25% off, and 100% had the right sign. So rev-vdW-DF2 missed our pass mark (0.2 eV and 25%, with differences under 50% off and 85% right in sign). Trends between faces are barely tested. No measured case had a halogen, a precursor or a large ligand, or was on Mo or a compound.", "That check is of clean faces. Among spectators only two values were checked, water's binding among O on Ru and CO's barrier to burning among O on Rh (with 0.44 of a layer, against the measured 0.5), and the mean absolute error was 0.18 eV (20% of the mean size) in rev-vdW-DF2, 0.33 (37%) in r²SCAN+rVV10, 0.18 (21%) in optB88-vdW and 0.27 (30%) in RPBE. These are too few for a pass.", "A lower arrangement may exist. A fragment that is no step's reactant has seldom had such a start.", "Of 161 random states and tops on covered faces, a search twice as long from another seed found one lower by over 0.1 eV for 29 (18%), by 1.12 eV at most, and only a higher one for 25. It found one for 1 of the 2 that had none.", "In 14 random cases with no spin in the narrower cells, VASP's r²SCAN+rVV10 gave the saddles' heights over their two ends within 0.008 eV of this program's on average (1.0% of their mean size), and 0.04 eV at worst."], "search": "The learned potential PET-MAD relaxed 56 starts, and then 32 changes to the lowest. The starts brought the free molecule down onto the layer or into a hole in it, or took its poses from the clean face, so a lower form may lie behind a barrier. Another learned potential relaxed the lowest again. DFT relaxed 5 of the proposed structures.", "reaction": "SiH(CH3)3(g) → SiH(CH3)3*", "its_energy_eV": {"covered": {"rev-vdW-DF2": -0.34, "r²SCAN+rVV10": -0.39, "optB88-vdW": -0.45, "RPBE": 0.32, "range": "0.77 eV, 205% of their mean size (0.11 eV without RPBE)", "signs": "differ, but only by RPBE's"}, "clean": {"rev-vdW-DF2": -0.42, "r²SCAN+rVV10": -0.55, "optB88-vdW": -0.48, "RPBE": 0.44}}, "rise_from_the_clean_face_eV": {"rev-vdW-DF2": 0.08, "r²SCAN+rVV10": 0.16, "optB88-vdW": 0.04, "RPBE": -0.12, "range": "0.28 eV, of values near zero (0.12 eV without RPBE)", "signs": "differ, but only by RPBE's"}, "in_rev-vdW-DF2": {"bonded": "it lies clear of the slab", "bonded_on_the_clean_face": "no bond to the slab", "bonds_to_the_slab_Å": "none, and the nearest contact is 3.82 Å", "own_bonds_Å": {"C1–Si5": 1.88, "Si5–H6": 1.5, "Si5–C7": 1.88, "Si5–C11": 1.88}, "bader_charge_e": -0.02, "bader_charges_e": {"C1": -0.7, "Si5": 2.75, "C7": -0.7, "C11": -0.7}, "work_function_eV": {"the_layer_alone": 3.7, "with_it": 3.77}, "wavenumbers_cm-1": "28 33 48 51 65 80 165 188 191 208 214 235 599 601 604 663 691 692 824 827 845 885 886 1232 1234 1242 1398 1402 1403 1410 1412 1419 2120 2934 2934 2938 3003 3004 3009 3010 3011 3014", "to_the_nearest_spectators_Å": ["H8–H(l) 2.21", "H12–H(l) 2.22", "H2–H(l) 2.29"], "structure_Å": "C1 0.00 0.00 5.00; H2 -0.13 -0.14 3.92; H3 0.51 -0.89 5.40; H4 -1.00 0.05 5.46; Si5 0.99 1.56 5.35; H6 1.11 1.73 6.83; C7 0.09 3.06 4.63; H8 -0.05 2.94 3.55; H9 0.66 3.99 4.80; H10 -0.90 3.18 5.09; C11 2.72 1.42 4.62; H12 2.69 1.32 3.53; H13 3.25 0.55 5.02; H14 3.32 2.32 4.85; H(l) 1.42 3.38 1.95; H(l) 1.79 0.05 1.94; H(l) -1.09 0.94 2.13"}, "doubts": ["Some of these results are doubtful; see the notes after them."], "notes_on_the_results": {"doubts": ["In rev-vdW-DF2 2 of 5 starts of SiH(CH3)3* on the clean face didn't stay as they were. The lowest of those became Si(CH3)3* + H*, 1.54 eV below the given state, which may be short-lived.", "On PET-MAD 35 of 112 starts of SiH(CH3)3* on the clean face broke up, so it may split as it lands. Its state is only the lowest that stayed whole."]}, "run_times": ["a search for a fragment's layers with the learned potential PET-MAD (128 atoms): 2,259 s on 16 vCPUs (AMD EPYC).", "anneals by molecular dynamics, and relaxations with a learned potential, and not DFT (96 atoms): 105 s on one shared H100.", "relaxations with a learned potential, and not DFT, 2 runs (96 to 110 atoms): 1 to 2 s each on one shared H100.", "rev-vdW-DF2 relaxation of a slab in our DFT code, 9 runs (96 to 110 atoms): 73 to 1,244 s each on 16 vCPUs (AMD EPYC, Intel Xeon).", "rev-vdW-DF2 single point on a slab in our DFT code, with a search for lower electronic states, 4 runs (96 to 110 atoms): 129 to 546 s each on 16 vCPUs (AMD EPYC, Intel Xeon).", "a search for a fragment's poses with the learned potential PET-MAD (78 atoms): 502 s on 16 vCPUs (Intel Xeon).", "a search for a fragment's poses among spectators with the learned potential PET-MAD (110 atoms): 479 s on 16 vCPUs (Intel Xeon).", "r²SCAN+rVV10 single point on a slab in our DFT code, with a search for lower electronic states, 2 runs (96 to 110 atoms): 247 to 362 s each on 16 vCPUs (Intel Xeon).", "optB88-vdW single point on a slab in our DFT code, with a search for lower electronic states, 2 runs (96 to 110 atoms): 65 to 106 s each on 16 vCPUs (AMD EPYC, Intel Xeon).", "RPBE single point on a slab in our DFT code, with a search for lower electronic states, 2 runs (96 to 110 atoms): 87 to 137 s each on 16 vCPUs (Intel Xeon).", "rev-vdW-DF2 force constants of an adsorbate by finite differences in our DFT code, 3 runs (110 atoms): 450 to 1,096 s each on 16 vCPUs (AMD EPYC, Intel Xeon)."]}